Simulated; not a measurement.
{"formula": "C15H9BrN6O8", "space_group": "P-1", "property": "orbital make-up of the electronic states", "method": {"name": "r²SCAN+rVV10, with Löwdin's projections of the states", "program": "our DFT code", "known_error": "In our tests on 61 crystals, our DFT code and VASP agreed within 0.05 eV on a centre and 1 point on a share nine times in ten, but another choice of orbitals often changes a share by 10 to 60% of itself, and typically moves a centre by 0.1 eV, or by 0.3 for an early metal's d and 0.7 for a metal's p."}, "notes": ["Our DFT code projects the states on free atoms' orbitals, made orthogonal by Löwdin's method, and our own script averages over energy, so counts and shares are approximate.", "A shell's centre is the mean energy of the middle 80% of its filled states, over all its element's atoms, and its marks are the means around their 10% and 90% points. Its count includes its share of the bonds, so a formally empty shell has one too.", "Energies are from the valence-band top, and states are counted down to −12 eV. A shell may have gaps between its marks, so its centre is a mean and needn't be a level. Weight in a distant band can pull a mark far out, and the centre too.", "The shares of the highest filled and the lowest empty state are means over any states that are degenerate with them. Those within 0.3 eV can differ, since a flatter band nearby can outweigh that state.", "The rest of the states lies in shells that aren't named, such as most elements' outer s, or in no orbital, as between the atoms.", "These states are calculated without spin–orbit coupling, which would split Br 4p."], "caution": "Some of these results are doubtful; see the notes after them.", "structure": {"cell": {"a": 7.076, "b": 9.601, "c": 12.912, "alpha": 94.22, "beta": 104.96, "gamma": 102.97}, "sites": [["C", "2i", -0.0004, 0.3408, 0.392], ["C", "2i", 0.007, 0.7675, 0.1024], ["C", "2i", 0.0417, 0.5485, 0.1767], ["C", "2i", 0.0569, 0.3416, 0.8402], ["C", "2i", 0.1128, 0.438, 0.3473], ["C", "2i", 0.1687, 0.7625, 0.0615], ["C", "2i", 0.1974, 0.6327, 0.7659], ["C", "2i", 0.1966, 0.5421, 0.1286], ["C", "2i", 0.2617, 0.6502, 0.0708], ["C", "2i", 0.3432, 0.9885, 0.376], ["C", "2i", 0.356, 0.8103, 0.6673], ["C", "2i", 0.368, 0.133, 0.4114], ["C", "2i", 0.3904, 0.9568, 0.7052], ["C", "2i", 0.4577, 0.9408, 0.3158], ["C", "2i", 0.4805, 0.7657, 0.6117], ["H", "2i", 0.0362, 0.3002, 0.4684], ["H", "2i", 0.0652, 0.1444, 0.9084], ["H", "2i", 0.1761, 0.3381, 0.8019], ["H", "2i", 0.2693, 0.4989, 0.3745], ["H", "2i", 0.2775, 0.1657, 0.4601], ["H", "2i", 0.3277, 0.6431, 0.8339], ["H", "2i", 0.385, 0.6471, 0.0365], ["H", "2i", 0.442, 0.8268, 0.2934], ["H", "2i", 0.4538, 0.6512, 0.5852], ["O", "2i", 0.0855, 0.9471, 0.743], ["O", "2i", 0.1147, 0.9216, 0.4732], ["O", "2i", 0.1823, 0.7523, 0.3798], ["O", "2i", 0.2119, 0.9981, 0.0291], ["O", "2i", 0.2183, 0.3133, 0.1674], ["O", "2i", 0.346, 0.8595, 0.9457], ["O", "2i", 0.3435, 0.1249, 0.8247], ["O", "2i", 0.4227, 0.4266, 0.0846], ["N", "2i", 0.0125, 0.548, 0.7515], ["N", "2i", 0.1914, 0.704, 0.6811], ["N", "2i", 0.2009, 0.8794, 0.4111], ["N", "2i", 0.2478, 0.8828, 0.0077], ["N", "2i", 0.2632, 0.0127, 0.7624], ["N", "2i", 0.2875, 0.4187, 0.1288], ["Br", "2i", 0.373, 0.3803, 0.6455]], "relaxed_in": "r²SCAN+rVV10", "starting_structure": "a measured one from the Crystallography Open Database"}, "values": {"filled_shells": {"C 2p": {"electrons_per_atom": 2.6, "centre_eV": -5.75, "lower_mark_eV": -10.3, "upper_mark_eV": -1.9}, "H 1s": {"electrons_per_atom": 0.6, "centre_eV": -6.76, "lower_mark_eV": -10.6, "upper_mark_eV": -4.6}, "O 2p": {"electrons_per_atom": 4.3, "centre_eV": -4.17, "lower_mark_eV": -9.0, "upper_mark_eV": -1.8}, "N 2p": {"electrons_per_atom": 2.2, "centre_eV": -7.91, "lower_mark_eV": -10.4, "upper_mark_eV": -3.8}, "Br 4p": {"electrons_per_atom": 5.7, "centre_eV": -0.1, "lower_mark_eV": -0.3, "upper_mark_eV": 0.0}}, "shares_within_0.3_eV_of_the_valence_band_top_percent": {"Br 4p": 92, "C 2p": 4, "O 2p": 1, "N 2p": 1, "the rest": 2}, "shares_within_0.3_eV_of_the_conduction_band_bottom_percent": {"O 2p": 38, "C 2p": 37, "N 2p": 22, "the rest": 3}, "shares_of_the_highest_filled_state_percent": {"Br 4p": 90, "C 2p": 6, "N 2p": 1, "O 2p": 1, "the rest": 1}, "shares_of_the_lowest_empty_state_percent": {"O 2p": 38, "C 2p": 38, "N 2p": 21, "the rest": 3}}, "ground_state": {"method": "r²SCAN+rVV10", "program": "our DFT code", "energy_above_hull_meV_per_atom": 562, "magnetic_order": "none"}, "notes_on_the_results": {"notes": ["What a shell has below the lowest energy that is counted, as in the 2s bands of N, O and F, is left out, so its count can be short. That limit may run through a band here, so the marks and centres of C 2p, H 1s and N 2p may depend on it.", "The remaining notes are on the crystal's structure and ground state.", "In our tests on crystals of molecules, so narrow a gap in r²SCAN+rVV10 was typically 25 to 40% narrower than HSE06's, which may itself be too narrow."]}, "run_times": {"this_property": ["Our DFT code, r²SCAN+rVV10 single point with density of states (78 atoms, 36 k-points, 270-point k-mesh for the density of states): 5.6 min on 16 vCPUs (Intel Xeon)."]}}